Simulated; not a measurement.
{"formula": "C17H14N2O4", "space_group": "P-1", "property": "spin–orbit splittings at the band edges", "method": {"name": "r²SCAN with spin–orbit coupling", "program": "dft", "known_error": "In our tests on 11 semiconductors with no atom heavier than tellurium, r²SCAN's split-off energies were typically 5% under the measured ones (in Carrier and Wei, arXiv:cond-mat/0403409), while its gaps are usually too narrow, and its spin splittings have had only one test against measurement (Sakano et al., arXiv:1205.3005)."}, "notes": ["The bands, and so the gap, were made self-consistent with spin–orbit coupling, with no atom moved.", "The crystal has an inversion, which with time reversal keeps every level twofold, so no band's spins are split.", "Coordinates of k are in the reciprocal axes of the conventional cell.", "The remaining notes are on the crystal's structure and ground state.", "In a crystal of molecules, the gap in r²SCAN+rVV10 was typically 35 to 45% narrower than by G₀W₀ in our tests."], "structure": {"cell": {"a": 6.339, "b": 7.086, "c": 15.904, "alpha": 86.34, "beta": 79.4, "gamma": 70.94}, "sites": [["C", "2i", 0.017, 0.438, 0.1637], ["C", "2i", 0.0669, 0.2578, 0.4454], ["C", "2i", 0.0921, 0.97, 0.6415], ["C", "2i", 0.0935, 0.6395, 0.8873], ["C", "2i", 0.0945, 0.4843, 0.7564], ["C", "2i", 0.116, 0.0552, 0.3231], ["C", "2i", 0.1404, 0.8934, 0.1847], ["C", "2i", 0.1964, 0.1702, 0.3696], ["C", "2i", 0.2131, 0.8732, 0.5662], ["C", "2i", 0.2405, 0.9711, 0.2394], ["C", "2i", 0.2539, 0.8211, 0.1052], ["C", "2i", 0.3158, 0.638, 0.8569], ["C", "2i", 0.3162, 0.4827, 0.7255], ["C", "2i", 0.4239, 0.5616, 0.7769], ["C", "2i", 0.43, 0.0989, 0.8723], ["C", "2i", 0.4376, 0.3898, 0.6422], ["C", "2i", 0.4613, 0.9719, 0.2079], ["H", "2i", -0.031, 0.8897, 0.2032], ["H", "2i", 0.0102, 0.4253, 0.7161], ["H", "2i", 0.1295, 0.3435, 0.4831], ["H", "2i", 0.1696, 0.2752, 0.0214], ["H", "2i", 0.161, 0.0676, 0.6692], ["H", "2i", 0.1898, 0.435, 0.1399], ["H", "2i", 0.1843, 0.7608, 0.06], ["H", "2i", 0.2618, 0.0975, 0.9004], ["H", "2i", 0.2828, 0.652, 0.441], ["H", "2i", 0.3559, 0.1974, 0.3475], ["H", "2i", 0.3768, 0.8868, 0.5376], ["H", "2i", 0.4001, 0.6938, 0.8983], ["H", "2i", 0.4032, 0.4418, 0.2465], ["H", "2i", 0.4476, 0.9706, 0.7545], ["O", "2i", -0.0055, 0.7181, 0.9647], ["O", "2i", 0.3685, 0.5749, 0.3842], ["O", "2i", 0.3668, 0.2866, 0.6027], ["O", "2i", 0.43, 0.2426, -0.0012], ["N", "2i", 0.1369, 0.7596, 0.5237], ["N", "2i", 0.4676, 0.8251, 0.0771]], "relaxed_in": "r²SCAN+rVV10", "starting_structure": "a measured one from the Crystallography Open Database"}, "values": {"r²SCAN_gap_without_the_coupling_eV": 2.43, "r²SCAN_gap_with_the_coupling_eV": 2.43, "valence_top_at": "near k = (−0.06, 0.47, 0.47)", "conduction_bottom_at": "near k = (−0.28, 0.03, 0.28)", "valence_spin_splitting_meV": 0, "valence_spin_splitting_coefficient_α_eV_Å": 0, "conduction_spin_splitting_meV": 0, "conduction_spin_splitting_coefficient_α_eV_Å": 0}, "ground_state": {"method": "r²SCAN+rVV10", "program": "dft", "energy_above_hull_meV_per_atom": 243, "magnetic_order": "none"}, "notes_on_the_results": {"notes": ["Without the coupling, neither edge is a threefold level that lies clear of the other bands, so no split-off energy is given.", "The remaining notes are on the crystal's structure and ground state.", "Its volume ends 7% smaller than in the measured structure from which it began. The calculation leaves out thermal and zero-point expansion."]}, "run_times": {"this_property": ["r²SCAN single point, 2 runs (74 atoms): 6 s (18 k-points) and 39 s (72 k-points) on 16 vCPUs.", "r²SCAN single point with band energies, 2 runs (74 atoms, 18 k-points): 19 s (bands at 53 k-points) and 44 s (bands at 36 k-points) on 16 vCPUs.", "r²SCAN+SOC single point with band energies (74 atoms, 18 k-points, with a search for the band edges over many further k-points): 29 s on 16 vCPUs (AMD EPYC).", "Together these used 37 vCPU-minutes."]}}